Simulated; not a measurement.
{"formula": "Mg3Pd", "space_group": "P6_3cm", "property": "electric field gradients and quadrupole couplings", "method": {"name": "r²SCAN", "program": "our DFT code", "known_error": "In our tests on 74 crystals, 83 quadrupole couplings of various elements lay typically 10% from the measured ones, and within 25% four times in five, though small ones can be far off."}, "notes": ["The gradients are for atoms at rest. Vzz is the tensor's principal value of largest size. A coupling is the size of eQVzz/h, for the isotope's tabulated quadrupole moment Q (Stone, IAEA, INDC(NDS)-0833, 2021). A site's number counts its element's sites in the structure's order.", "The gradient at Pd is what is left of large parts that cancel. In our repeats of gradients over 0.3 × 10²¹ V/m² that passed our other checks, our DFT code's and VASP's sizes differed by over a quarter at 3 of 36 sites of Pd and 12 of 55 of Pt."], "caution": "Some of these results are doubtful; see the notes after them.", "structure": {"cell": {"a": 7.957, "c": 8.398}, "sites": [["Mg", "2a", 0, 0, 0], ["Mg", "4b", "1/3", "2/3", 0.1222], ["Mg", "6c", 0.2795, 0, 0.243], ["Mg", "6c", 0.3771, 0, 0.9003], ["Pd", "6c", 0.3279, 0, 0.5721]], "relaxed_in": "r²SCAN", "starting_structure": "a measured one from the Crystallography Open Database"}, "values": {"sites": {"Mg1": {"Vzz_1e21_V_per_m2": 1.99, "asymmetry": 0.0, "Vzz_axis": "along c", "isotope": "25Mg", "quadrupole_coupling_size_MHz": 9.57, "highest_NQR_line_MHz": 2.87}, "Mg2": {"Vzz_1e21_V_per_m2": 2.34, "asymmetry": 0.0, "Vzz_axis": "along c", "isotope": "25Mg", "quadrupole_coupling_size_MHz": 11.3, "highest_NQR_line_MHz": 3.38}, "Mg3": {"Vzz_1e21_V_per_m2": 1.23, "asymmetry": 0.45, "Vzz_axis": "at 86° to its shortest bond (to Pd)", "isotope": "25Mg", "quadrupole_coupling_size_MHz": 5.9, "highest_NQR_line_MHz": 1.71}, "Mg4": {"Vzz_1e21_V_per_m2": -1.21, "asymmetry": 0.84, "Vzz_axis": "at 29° to its shortest bond (to Pd)", "isotope": "25Mg", "quadrupole_coupling_size_MHz": 5.84, "highest_NQR_line_MHz": 1.59}, "Pd": {"Vzz_1e21_V_per_m2": -1.73, "asymmetry": 0.6, "isotope": "105Pd", "quadrupole_coupling_size_MHz": 27.5, "highest_NQR_line_MHz": 7.78}}}, "ground_state": {"method": "r²SCAN", "program": "our DFT code", "energy_above_hull_meV_per_atom": 3, "magnetic_order": "none"}, "notes_on_the_results": {"notes": ["At Pd, a coarser mesh of k-points may change the gradient by up to a quarter, or by 0.04 × 10²¹ V/m² where it is small.", "Where the asymmetry is near 1, Vzz's sign and axis say little."]}, "run_times": {"this_property": ["Our DFT code, r²SCAN single point with electric field gradients, 2 runs (24 atoms): 21 s (294 k-points) and 33 s (8×8×8 k-mesh) on 16 vCPUs (AMD EPYC)."]}}